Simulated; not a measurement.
{"material": "amorphous SiO₂/largely crystalline HfO₂ with an oxide layer of 75% Ti and 25% Pr", "family": "dipole layers between amorphous silica and largely crystalline hafnia", "design": {"dopant": "Ti", "codopant": "Pr", "share": 25}, "added_cations_1e14_per_cm2": {"Pr": 1.81, "Ti": 5.44}, "method": "Learned potentials made this structure. NEP89 quenched the two films, and PET-MAD relaxed them, and then, with every mass set to 25 u, melted the middle of the stack at 5000 K, held it at 3200 K for 4.5 ps, cooled it to 1400 K in 9 ps and then to 100 K, and relaxed it. r²SCAN in our DFT code at 500 eV (PAW, Γ point, dipole correction) then relaxed it for up to 12 steps, towards 0.12 eV/Å. Atoms tagged 0 stayed where the potentials put them, and those tagged 2 moved as one body. The undoped stacks' and crystalline oxides' values were calculated beforehand in our DFT code, with the same PAW files. A threshold shift is the vacuum step of a blank, which is the same stack with a layer of HfO₂, less this stack's. The learned potential is poor for open 4f shells, so it melted La in place of Pr, and only the DFT relaxation tells the two apart. There Pr is trivalent, with its 4f electrons held in the core, so their levels are left out of the gap.", "check_against_measurements": "This method missed its check: for six elements, differences between mean shifts were 0.32 V off, where 0.25 was allowed and predicting no change gives 0.44. That supports a large change's direction, and not its size. The other quantities are unchecked. No measured shift was compared for Pr. Measured with Ti alone, in other stacks: about +0.25 V for 1 nm of its oxide (Maeng et al., Applied Physics Letters 96, 082905, 2010).", "limits": "There is no silicon channel, gate metal or fixed charge, and the layer was put at the interface by hand. The potentials have no explicit long-range electrostatics. PET-MAD's energies favour large dipoles more than r²SCAN's do, so it probably exaggerates differences between layers. The slab's free faces can set its gap. The melt's height is fixed by an assumed volume for each oxide, which the added thickness mostly repeats.", "note": "This is one small glass. Its step scatters from glass to glass by 0.6 to 1.2 V, depending on the layer, so only the mean of many is a prediction. A state's shares are as our DFT code divides it among the atoms, and another division would give other shares.", "caution": "Some of these results are doubtful; see the notes after them.", "zero_of_the_shifts": "The blank only adds HfO₂ to HfO₂, which should shift nothing, yet its vacuum step lies 0.26 ± 0.05 V from that of the stack with no layer, for an unknown cause. So the zero of these shifts is unsure by about that much, and those from the blank were mostly more negative than the measured ones. This layer's mean shift is negative from the blank and positive from the stack with no layer, so the calculation doesn't show which way it moves a threshold.", "threshold_shift_of_all_cells_V": {"mean": -0.144, "standard_error": 0.068, "cells": 127, "mean_from_the_stack_with_no_layer": 0.122}, "r2SCAN": {"vacuum_step_hafnia_less_silica_eV": -1.424, "slab_gap_eV": 3.078, "highest_filled_state_shares": {"O": 0.94, "Si": 0.0, "Hf": 0.05, "Ti": 0.0, "Pr": 0.0}, "lowest_empty_state_shares": {"O": 0.19, "Si": 0.01, "Hf": 0.03, "Ti": 0.77, "Pr": 0.0}, "threshold_shift_V": 0.426, "largest_force_left_eV_per_angstrom": 0.052, "dopants": {"Pr": {"effective_coordination_number": 5.92, "oxygen_bond_angstrom": 2.423, "share_of_its_oxygens_on_Si": 0.15, "share_of_its_oxygens_on_Hf": 0.85}, "Ti": {"effective_coordination_number": 4.2, "oxygen_bond_angstrom": 1.853, "share_of_its_oxygens_on_Si": 0.52, "share_of_its_oxygens_on_Hf": 0.43}}, "Si_O_Si_bridges": 39, "oxygens_on_one_Si": 18, "O_O_bonds": 0}, "structure_from_the_learned_potentials": {"cell_angstrom": [10.5, 10.5, 29.0], "elements": "O O Si Si Si Si O Si O O O Si O O O O O O O O Si Si Si Si O O O O O O O Si O O O O O O Si O Si O O O Si Si Si Si O O Si Si Si O O O Si O O O O O O Si Si Si O O O O O O Hf O O O Hf O Hf O O Hf Hf O Hf O O O O Hf O Hf Hf O O O O O O O O O O O O O O O O Hf O O Hf Hf O Hf O O O O Hf Hf Hf O Hf Hf Hf Hf O O O O O O Hf O O O O Hf Hf O O Hf O O O O Ti O Ti O O Pr Ti Ti Ti O O Pr O O Ti O O O O", "tags": "01000011111001110101001001000010001001101101101111101111101100010011000011211122222122212221112211222121211111121222211212121221121122211211212111111111111111111111111", "positions_angstrom": [[1.488, 1.186, 6.936], [3.317, 3.592, 12.168], [5.208, 3.607, 6.28], [2.001, 6.512, 8.501], [0.108, 1.765, 7.631], [2.524, 10.424, 6.71], [1.249, 1.812, 11.662], [0.23, 9.298, 11.477], [2.872, 8.64, 12.005], [5.683, 2.431, 11.315], [9.489, 4.906, 16.242], [10.142, 4.735, 7.931], [2.964, 9.984, 8.229], [9.371, 9.602, 10.679], [4.596, 9.941, 10.49], [0.501, 5.101, 12.904], [0.076, 7.246, 5.137], [0.753, 3.109, 16.853], [6.92, 10.474, 6.149], [5.33, 9.226, 12.784], [5.449, 0.636, 6.483], [6.545, 5.991, 6.422], [6.773, 5.278, 13.479], [3.738, 6.014, 6.145], [5.057, 3.62, 7.897], [8.395, 2.938, 11.2], [7.717, 6.801, 5.666], [5.443, 2.107, 5.804], [2.614, 6.814, 5.313], [1.752, 9.341, 5.779], [2.262, 6.975, 10.023], [5.653, 4.68, 8.96], [9.348, 0.839, 7.122], [1.266, 7.563, 7.505], [7.12, 8.472, 10.498], [9.539, 5.99, 7.11], [3.376, 6.123, 7.73], [7.001, 6.703, 12.758], [8.399, 4.404, 10.509], [9.103, 8.836, 6.252], [4.0, 9.813, 12.048], [0.425, 1.663, 9.208], [10.342, 3.314, 7.15], [1.316, 9.982, 10.456], [7.202, 1.829, 11.416], [9.23, 7.217, 6.066], [4.763, 3.788, 11.528], [0.539, 4.664, 16.641], [6.86, 4.544, 10.07], [9.206, 4.356, 9.149], [1.579, 1.105, 10.236], [4.172, 0.146, 9.108], [3.144, 7.163, 11.38], [10.166, 2.142, 14.097], [8.973, 5.62, 11.423], [4.708, 7.099, 10.953], [9.922, 6.265, 12.594], [7.96, 9.428, 8.346], [3.135, 1.349, 9.737], [0.106, 7.695, 12.018], [6.523, 4.466, 5.854], [3.907, 4.44, 5.717], [3.986, 0.092, 5.963], [7.961, 9.715, 9.938], [1.427, 7.761, 5.888], [8.323, 10.082, 6.92], [7.325, 0.661, 10.304], [2.926, 6.244, 12.67], [5.176, 6.732, 5.955], [1.083, 5.178, 8.541], [6.45, 5.825, 8.073], [5.37, 0.556, 8.102], [9.292, 9.514, 18.138], [4.352, 2.145, 16.884], [7.523, 4.166, 22.041], [6.665, 5.767, 15.049], [5.925, 9.55, 18.596], [7.804, 0.443, 18.138], [7.524, 7.947, 23.42], [0.528, 6.701, 21.838], [4.023, 4.172, 22.05], [5.774, 5.283, 22.324], [4.021, 7.95, 23.426], [5.93, 10.195, 16.718], [5.774, 0.039, 22.332], [0.523, 4.171, 22.05], [9.273, 1.401, 23.813], [5.959, 0.306, 20.167], [2.272, 1.406, 23.82], [4.023, 2.702, 23.444], [5.773, 1.403, 23.81], [0.573, 6.564, 19.702], [7.777, 1.656, 19.768], [3.947, 10.137, 18.43], [2.273, 9.098, 23.857], [2.273, 3.851, 23.863], [9.307, 0.19, 20.165], [0.276, 8.44, 19.102], [9.27, 3.847, 23.862], [0.526, 9.425, 22.04], [4.016, 1.453, 21.857], [5.815, 5.313, 20.204], [2.272, 6.656, 23.804], [1.592, 5.412, 15.557], [7.522, 1.449, 21.855], [2.236, 5.528, 20.292], [2.471, 2.669, 14.388], [9.516, 10.094, 16.191], [0.552, 0.493, 18.023], [7.317, 6.548, 19.474], [7.772, 8.437, 18.95], [4.011, 6.701, 21.84], [2.612, 6.718, 16.908], [0.525, 7.948, 23.425], [5.775, 9.094, 23.852], [2.273, 0.044, 22.338], [7.523, 9.421, 22.034], [1.8, 8.483, 16.601], [6.4, 2.528, 18.528], [4.021, 9.426, 22.04], [2.285, 4.624, 13.537], [0.523, 2.702, 23.445], [2.089, 9.545, 18.506], [9.274, 6.651, 23.792], [6.496, 1.552, 16.722], [9.273, 5.282, 22.324], [2.273, 5.288, 22.329], [4.065, 6.288, 19.749], [9.356, 2.802, 19.595], [5.776, 3.848, 23.863], [3.29, 0.51, 12.848], [2.678, 7.566, 18.836], [5.771, 6.654, 23.791], [0.525, 1.453, 21.858], [7.523, 2.7, 23.441], [4.414, 7.179, 16.109], [9.216, 5.871, 20.008], [9.272, 9.092, 23.85], [2.051, 2.849, 19.538], [0.527, 1.711, 19.771], [9.275, 0.038, 22.333], [5.43, 7.708, 19.325], [7.522, 6.695, 21.836], [10.44, 1.424, 16.05], [7.574, 1.295, 12.909], [0.938, 5.663, 17.887], [5.542, 4.612, 12.716], [7.988, 4.209, 13.612], [8.362, 2.473, 14.059], [7.011, 6.017, 17.495], [6.077, 7.889, 11.787], [4.056, 5.404, 17.909], [4.486, 4.584, 10.112], [0.262, 8.726, 14.82], [8.44, 6.307, 15.902], [1.631, 1.202, 13.36], [4.215, 2.764, 15.24], [0.417, 10.075, 12.89], [5.944, 2.369, 14.876], [4.043, 1.992, 19.387], [8.368, 2.039, 15.883], [9.316, 6.745, 14.087], [5.316, 5.727, 16.452], [1.34, 0.389, 15.099], [2.048, 0.152, 20.201], [9.18, 7.654, 16.722], [4.222, 4.592, 15.318]]}, "structure_after_r2SCAN": {"cell_angstrom": [10.5, 10.5, 29.0], "elements": "O O Si Si Si Si O Si O O O Si O O O O O O O O Si Si Si Si O O O O O O O Si O O O O O O Si O Si O O O Si Si Si Si O O Si Si Si O O O Si O O O O O O Si Si Si O O O O O O Hf O O O Hf O Hf O O Hf Hf O Hf O O O O Hf O Hf Hf O O O O O O O O O O O O O O O O Hf O O Hf Hf O Hf O O O O Hf Hf Hf O Hf Hf Hf Hf O O O O O O Hf O O O O Hf Hf O O Hf O O O O Ti O Ti O O Pr Ti Ti Ti O O Pr O O Ti O O O O", "tags": "01000011111001110101001001000010001001101101101111101111101100010011000011211122222122212221112211222121211111121222211212121221121122211211212111111111111111111111111", "positions_angstrom": [[1.488, 1.186, 6.936], [3.32, 3.435, 12.103], [5.208, 3.607, 6.28], [2.001, 6.512, 8.501], [0.108, 1.765, 7.631], [2.524, 10.424, 6.71], [1.219, 1.724, 11.659], [0.242, 9.211, 11.43], [2.877, 8.565, 12.01], [5.682, 2.362, 11.226], [9.424, 4.693, 16.09], [10.142, 4.735, 7.931], [2.964, 9.984, 8.229], [9.381, 9.546, 10.655], [4.578, 9.906, 10.481], [0.514, 4.994, 12.773], [0.076, 7.246, 5.137], [0.658, 2.898, 16.789], [6.92, 10.474, 6.149], [5.337, 9.155, 12.769], [5.449, 0.636, 6.483], [6.545, 5.991, 6.422], [6.756, 5.172, 13.386], [3.738, 6.014, 6.145], [5.057, 3.62, 7.897], [8.382, 2.861, 11.121], [7.717, 6.801, 5.666], [5.443, 2.107, 5.804], [2.614, 6.814, 5.313], [1.752, 9.341, 5.779], [2.255, 6.961, 10.023], [5.653, 4.68, 8.96], [9.348, 0.839, 7.122], [1.266, 7.563, 7.505], [7.144, 8.39, 10.469], [9.539, 5.99, 7.11], [3.376, 6.123, 7.73], [7.005, 6.612, 12.709], [8.383, 4.343, 10.47], [9.103, 8.836, 6.252], [4.003, 9.743, 12.044], [0.423, 1.637, 9.206], [10.342, 3.314, 7.15], [1.326, 9.921, 10.423], [7.192, 1.76, 11.355], [9.23, 7.217, 6.066], [4.751, 3.701, 11.46], [0.467, 4.445, 16.515], [6.843, 4.526, 10.07], [9.176, 4.327, 9.108], [1.572, 1.054, 10.222], [4.172, 0.146, 9.108], [3.159, 7.097, 11.37], [10.114, 1.992, 14.047], [8.954, 5.552, 11.379], [4.715, 7.052, 10.918], [9.937, 6.167, 12.519], [7.96, 9.428, 8.346], [3.128, 1.334, 9.745], [0.111, 7.604, 11.955], [6.523, 4.466, 5.854], [3.907, 4.44, 5.717], [3.986, 0.092, 5.963], [7.964, 9.652, 9.931], [1.427, 7.761, 5.888], [8.323, 10.082, 6.92], [7.311, 0.586, 10.264], [2.947, 6.131, 12.629], [5.176, 6.732, 5.955], [1.083, 5.178, 8.541], [6.45, 5.825, 8.073], [5.37, 0.556, 8.102], [9.197, 9.278, 18.045], [4.261, 1.912, 16.766], [7.436, 3.883, 21.895], [6.61, 5.639, 14.951], [5.85, 9.274, 18.441], [7.706, 0.199, 18.001], [7.437, 7.664, 23.274], [0.442, 6.417, 21.693], [3.937, 3.888, 21.905], [5.688, 4.999, 22.178], [3.935, 7.666, 23.28], [5.849, 9.956, 16.571], [5.687, -0.245, 22.187], [0.437, 3.887, 21.904], [9.187, 1.118, 23.667], [5.866, 0.006, 20.032], [2.186, 1.122, 23.674], [3.937, 2.418, 23.298], [5.687, 1.12, 23.664], [0.494, 6.317, 19.567], [7.687, 1.397, 19.635], [3.861, 9.857, 18.282], [2.187, 8.815, 23.711], [2.187, 3.567, 23.717], [9.208, -0.087, 20.022], [0.197, 8.195, 18.98], [9.183, 3.563, 23.716], [0.44, 9.141, 21.894], [3.929, 1.169, 21.711], [5.731, 5.053, 20.062], [2.185, 6.372, 23.658], [1.535, 5.172, 15.442], [7.435, 1.165, 21.709], [2.152, 5.274, 20.148], [2.363, 2.543, 14.317], [9.405, 9.904, 16.089], [0.472, 0.246, 17.902], [7.238, 6.287, 19.346], [7.684, 8.178, 18.819], [3.925, 6.417, 21.694], [2.544, 6.483, 16.774], [0.439, 7.665, 23.279], [5.689, 8.811, 23.706], [2.187, -0.239, 22.192], [7.437, 9.138, 21.888], [1.713, 8.239, 16.453], [6.265, 2.244, 18.438], [3.935, 9.142, 21.894], [2.273, 4.478, 13.43], [0.437, 2.418, 23.299], [1.991, 9.278, 18.347], [9.188, 6.368, 23.646], [6.403, 1.312, 16.595], [9.187, 4.998, 22.178], [2.186, 5.005, 22.183], [3.983, 6.027, 19.607], [9.27, 2.521, 19.449], [5.69, 3.564, 23.717], [3.292, 0.433, 12.852], [2.592, 7.318, 18.699], [5.685, 6.37, 23.645], [0.439, 1.17, 21.712], [7.437, 2.416, 23.295], [4.336, 6.969, 15.974], [9.136, 5.616, 19.859], [9.186, 8.808, 23.704], [1.982, 2.58, 19.424], [0.465, 1.464, 19.642], [9.188, -0.245, 22.187], [5.345, 7.444, 19.176], [7.435, 6.411, 21.69], [10.351, 1.221, 15.989], [7.547, 1.193, 12.836], [0.85, 5.447, 17.75], [5.508, 4.531, 12.649], [7.953, 4.089, 13.531], [8.331, 2.348, 14.005], [6.961, 5.778, 17.369], [6.088, 7.827, 11.762], [3.975, 5.185, 17.754], [4.466, 4.558, 10.087], [0.158, 8.569, 14.751], [8.379, 6.112, 15.807], [1.589, 1.058, 13.335], [4.13, 2.542, 15.13], [0.401, 9.958, 12.856], [5.852, 2.152, 14.77], [3.966, 1.594, 19.253], [8.277, 1.857, 15.802], [9.323, 6.606, 14.007], [5.244, 5.516, 16.322], [1.285, 0.232, 15.067], [1.982, -0.119, 20.054], [9.121, 7.453, 16.631], [4.181, 4.385, 15.185]]}, "notes_on_the_results": {"known_limit": "Where our DFT code holds a lanthanide's 4f shell in the core, it uses pslibrary's PAW files with an added f projector. That projector was set by agreement with VASP, so a repeat in VASP isn't wholly independent. "}, "run_times": ["melt and quench of 2 cells with the learned potential PET-MAD, 64 runs (167 atoms): 2,218 to 6,392 s each on 4 vCPUs (AMD EPYC, Intel Xeon).", "r²SCAN relaxation in our DFT code, 128 runs (167 atoms): 130 to 1,013 s each on 16 vCPUs (AMD EPYC, Intel Xeon).", "HSE06 single point in our DFT code, 4 runs (167 atoms): 500 to 757 s each on 16 vCPUs (AMD EPYC)."]}